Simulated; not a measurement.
{"formula": "Al2Se5", "space_group": "C2/m", "property": "lattice thermal conductivity", "of": {"temperature_K": 300}, "method": {"name": "harmonic phonons by finite displacements in r²SCAN+rVV10", "program": "Our DFT code for the forces and phonopy 4.13 for the interpolation, with our own scripts for the force constants and sums", "known_error": "In our tests of r²SCAN, 11 of 136 crystals with a measured structure had an imaginary mode, and in 7 crystals whose lowest mode was at 20i to 73i cm⁻¹, VASP's lay within 9 cm⁻¹ of it."}, "notes": ["Wavevectors q are in the reciprocal axes of the conventional cell.", "The remaining notes are on the crystal's structure and ground state.", "The gap in r²SCAN+rVV10 is typically 20 to 30% too narrow, by our tests."], "caution": "Some of these results are doubtful; see the notes after them.", "values": {"conductivity_W_per_m_K": null}, "structure": {"cell": {"a": 12.763, "b": 3.777, "c": 9.018, "beta": 126.53}, "sites": [["Al", "4i", 0.3734, 0, 0.6049], ["Se", "2a", 0, 0, 0], ["Se", "4i", 0.1794, 0, 0.5996], ["Se", "4i", 0.4168, 0, 0.1169]], "relaxed_in": "r²SCAN+rVV10", "starting_structure": "a calculated one from the Alexandria database"}, "ground_state": {"method": "r²SCAN+rVV10", "program": "our DFT code", "energy_above_hull_meV_per_atom": 36, "magnetic_order": "none"}, "notes_on_the_results": {"notes": ["No conductivity was calculated, since the Boltzmann equation needs every phonon to be real.", "There are imaginary modes at 6 of the 6 wavevectors that were calculated. The lowest calculated mode is 60i cm⁻¹ at q = (1/2, 1/2, 0). It has 100% of its kinetic energy on Se. Se moves furthest. So the crystal would distort at 0 K, unless zero-point motion prevents it. Heat can make such a structure stable, which harmonic phonons can't show."]}, "run_times": {"this_property": ["Our DFT code, r²SCAN+rVV10 single point (7 atoms, 192 k-points): 18 s on 4 vCPUs (AMD EPYC).", "Our DFT code, r²SCAN+rVV10 single point, 64 runs: from 8 s (7 atoms, 192 k-points) to 28 s (14 atoms, 96 k-points) on 16 vCPUs (AMD EPYC), summing to 17 min.", "Our DFT code, r²SCAN DFPT permittivity and Born charges with their ground state (7 atoms, 108 k-points, further k-points of its own for the field's response): 32 s on 16 vCPUs (AMD EPYC).", "phonopy, phonon spectrum and thermal properties from given force constants (7 atoms): 3 s on 4 vCPUs (AMD EPYC).", "phonopy, phonon density of states from given force constants (7 atoms): 3 s on 4 vCPUs (AMD EPYC).", "Together these used 4.7 vCPU-hours."]}}